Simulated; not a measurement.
{"property": "XPS core-level shifts at a defect", "host": "crystalline InGaZnO₄, with Ga and Zn ordered in rows", "formula": "InGaZnO4", "space_group": "P2/m", "defect": "F on a site of O next to Li on a site of Zn", "symbol": "F_O–Li_Zn(0)", "charge": 0, "series": ["Core-level shifts of F in crystalline InGaZnO₄, with Ga and Zn ordered in rows", "Core-level shifts of Li in crystalline InGaZnO₄, with Ga and Zn ordered in rows", "Core-level shifts of the host's atoms around a guest on a site of O next to Li on a site of Zn in crystalline InGaZnO₄, with Ga and Zn ordered in rows"], "method": "Every value is calculated by DFT, and not measured, in the plane-wave PAW program VASP 6.6.1. The cell has 168 sites, on a lattice from r²SCAN in our DFT code, with one mean-value k-point, a cutoff of 410 eV, a finer grid for the density than usual and the PAW files F, Ga_d_GW, In_d, Li_GW, O and Zn. The start is the lowest state of this charge in an earlier search of many sites, shapes and spins, in r²SCAN and HSE06. Its relaxation is in the meta-GGA r²SCAN, as a closed shell. That state's bonds, charges and core levels are used to choose at most three atoms, within 5.5 Å of the defect. On that structure, r²SCAN, the screened hybrid HSE06 and the GGA PBEsol give each one's binding energy as the difference of two total energies (ΔSCF), without and with a whole core hole. Its electron leaves the cell, the valence electrons relax, and the atoms and the other core electrons are held. The hole has no spin, and there is no spin–orbit coupling. Such an energy holds a constant of the PAW file, so only its shift is given, from a reference in the same supercell. Our own code aligns each cell with the perfect one by its far atoms' core levels, and takes out the potential of a charged defect's images, as Kumagai and Oba's point charges (Phys. Rev. B 89, 195205) in the crystal's calculated static permittivity. Bader charges are from critic2, with the smooth valence density summed in the whole density's basins, so they can differ from all-electron ones. The warm-ups start from neutral atoms' density, which in a charged cell draws a harmless warning from VASP's mixer (BRMIX).", "definitions": "A positive shift is to a higher binding energy. It's that between two peaks of one sample, with one Fermi level, in the limit of few defects. A defect that moves the Fermi level also moves all the peaks together, which isn't counted. A charged defect's own potential is counted, with no screening by free carriers or by a nearby defect of the other sign. The initial-state part is from the Kohn–Sham core level in the ground state, and the screening part is the rest, which is negative where the electrons screen the hole better than at the reference. The final state is the one that an SCF with a closed shell reached, and there are no satellites, widths or intensities. Few atoms lie beside a dilute defect, so a shift doesn't show that its peak could be seen. A small v is a vacancy.", "lab_check": "This method missed its lab check, whose mark was a mean miss of 25%. On 36 shifts of a host's atom with one or two known bonds changed, r²SCAN's mean miss was 0.63 eV, or 56% of the measured shifts' mean size (59% in HSE06 and 52% in PBEsol). Of the 34 that were measured at 0.3 eV or more, it gave 33 the right sign and 1 almost no shift, but it gave the smaller shift of Si–H in silicon the wrong sign. All are lines of O, C, Si, Ge or As, so no metal's line was checked, and none was measured at a lone defect in a bulk crystal. They are of the same bond at a surface, at an interface or in a film, where its strain, screening and charge differ. Our shift was too large in 13 of the 14 where our defect was charged (mostly O–H), and too small in 15 of the 22 where it was neutral. On 6 shifts between two forms of a guest, mostly in heavily doped or implanted samples, r²SCAN's mean miss was 2.55 eV (89%), with every sign right. Most of that miss is from two shifts in SiO₂ between forms of opposite charge, which it made about 2.5 times too large.", "known_error": "In our tests in r²SCAN, a cell about twice as large moved 35 shifts at 16 charged defects by a mean 0.02 eV (1.5% of their mean size) and at most 0.08, and 12 shifts at 6 neutral ones by a mean 0.04 eV (6%) and at most 0.15, at a deep defect in silicon. A cutoff of 600 eV with harder PAW files for the light elements moved 20 shifts by a mean 0.01 eV (0.7%). Like atoms' core levels in the perfect cells differ by up to 0.04 eV, and mostly by under 0.01, so a shift of under 0.1 eV means little. Searching 61 defects again, with three times the random moves, found a lower state at 7 of their 183 stable charges (4%).", "lines": [{"line": "F 1s", "atom": "F1", "which": "the defect's own F", "neighbours_in_r²SCAN": "1 Li at 2.10 Å and 3 In at 2.27 to 2.29 Å", "Bader_charge_in_r²SCAN_e": -0.81, "against": "the line of F_O(+1) in the same crystal", "shift_eV": {"r²SCAN": -0.56, "HSE06": -0.57, "PBEsol": -0.53}, "agreement_between_methods": "The three methods agree on the sign. They span 0.04 eV, or 7% of their mean size.", "parts_in_r²SCAN_eV": {"initial_state": -0.65, "screening": 0.09}, "alignment_and_images_included_in_r²SCAN_eV": -0.32, "reference_sites_in_r²SCAN": [{"neighbours": "1 Zn at 2.15 Å, 3 In at 2.29 to 2.31 Å and 1 O at 2.78 Å", "Bader_charge_e": -0.81}]}, {"line": "Li 1s", "atom": "Li2", "which": "the defect's own Li", "neighbours_in_r²SCAN": "4 O at 1.94 to 2.18 Å and 1 F at 2.10 Å", "Bader_charge_in_r²SCAN_e": 0.86, "against": "the line of Li_Zn(-1) in the same crystal", "shift_eV": {"r²SCAN": 0.59, "HSE06": 0.6, "PBEsol": 0.56}, "agreement_between_methods": "The three methods agree on the sign. They span 0.04 eV, or 7% of their mean size.", "parts_in_r²SCAN_eV": {"initial_state": 0.54, "screening": 0.05}, "alignment_and_images_included_in_r²SCAN_eV": 0.27, "reference_sites_in_r²SCAN": [{"neighbours": "5 O at 1.95 to 2.45 Å", "Bader_charge_e": 0.86}]}, {"line": "O 1s", "atom": "O5", "which": "the O whose bonds the defect changes most, or one of several such, which is on or near a site of its own, 2.0 Å from the nearest part of the defect", "neighbours_in_r²SCAN": "2 Ga at 1.87 Å, 1 Li at 1.97 Å and 1 Zn at 2.28 Å", "Bader_charge_in_r²SCAN_e": -1.32, "against": "the line of O on the same kind of site in the perfect crystal", "shift_eV": {"r²SCAN": -0.48, "HSE06": -0.5, "PBEsol": -0.48}, "shift_from_the_mean_line_of_all_its_sites_eV": {"r²SCAN": -0.22, "HSE06": -0.23, "PBEsol": -0.21}, "agreement_between_methods": "The three methods agree on the sign. They span 0.02 eV, or 4% of their mean size.", "parts_in_r²SCAN_eV": {"initial_state": -0.58, "screening": 0.1}, "alignment_and_images_included_in_r²SCAN_eV": -0.06, "reference_sites_in_r²SCAN": [{"share": 0.25, "neighbours": "2 Ga at 1.88 to 2.15 Å and 2 Zn at 1.97 to 1.98 Å", "Bader_charge_e": -1.3, "shift_from_the_mean_eV": 0.07}, {"is_this_atom's": true, "share": 0.25, "neighbours": "2 Ga at 1.89 to 1.90 Å and 2 Zn at 1.99 to 2.34 Å", "Bader_charge_e": -1.3, "shift_from_the_mean_eV": 0.27}, {"share": 0.25, "neighbours": "1 Zn at 1.98 Å and 3 In at 2.15 to 2.17 Å", "Bader_charge_e": -1.28, "shift_from_the_mean_eV": -0.24}, {"share": 0.25, "neighbours": "1 Ga at 1.94 Å and 3 In at 2.21 to 2.23 Å", "Bader_charge_e": -1.3, "shift_from_the_mean_eV": -0.1}]}], "structure_in_r²SCAN": {"shape": "One F lies on a 4-fold site of O, with 1 Li at 2.10 Å, 3 In at 2.27 to 2.29 Å and 4 O at 2.80 to 2.90 Å. One Li lies on a 5-fold site of Zn, with 4 O at 1.94 to 2.18 Å and 1 F at 2.10 Å. Those two atoms are 2.10 Å apart. The site of O that holds F is of kind 3 of 4, which has 1 Zn at 1.98 Å and 3 In at 2.15 to 2.17 Å in the perfect crystal.", "largest_force_eV_per_Å": 0.03, "triplet_above_the_closed_shell_at_this_structure_and_k_point_eV": 2.6, "nearest_and_most_shifted_atoms": {"columns": "atom, x, y and z (Å from the defect's middle), Bader charge (e), and initial-state shift (eV; F 1s, Ga 2p, In 3d, Li 1s, O 1s and Zn 2p) from its own site in the perfect crystal, or for one of the defect's own atoms from its reference", "rows": ["F1 -0.015 -0.008 -1.047 -0.81 -0.65", "Li2 0.016 0.008 1.048 +0.86 +0.54", "O3 0.079 1.940 1.255 -1.33 -0.57", "O4 1.719 -0.907 1.255 -1.33 -0.57", "O5 -1.692 -0.979 1.116 -1.32 -0.58", "O6 0.088 0.049 3.230 -1.32 -0.41", "In7 -1.711 -0.989 -2.203 +1.95 +0.33", "In8 1.722 -0.979 -2.185 +1.95 +0.34", "In9 0.013 1.984 -2.185 +1.95 +0.33", "O10 1.635 0.947 -3.098 -1.27 +0.32", "O11 -0.001 -1.853 -3.229 -1.29 +0.27", "O12 -1.605 0.926 -3.233 -1.29 +0.27", "Ga13 0.060 1.927 3.327 +1.93 -0.23", "Ga14 1.701 -0.915 3.331 +1.93 -0.23", "Zn15 -1.613 -0.934 3.397 +1.33 -0.20", "Zn16 -1.606 2.835 0.853 +1.33 -0.13"]}, "references": {"F_O(+1)": "One F lies on a 4-fold site of O, with 1 Zn at 2.15 Å, 3 In at 2.29 to 2.31 Å and 1 O at 2.78 Å. The site of O that holds F is of kind 3 of 4, which has 1 Zn at 1.98 Å and 3 In at 2.15 to 2.17 Å in the perfect crystal.", "Li_Zn(-1)": "One Li lies on a 5-fold site of Zn, with 5 O at 1.95 to 2.45 Å."}, "primitive_cell_Å": ["6.6346 0.0248 0.0275", "-1.6479 2.8543 0.0000", "1.6985 0.9806 8.6074"], "supercell_matrix": [[-2, -3, 1], [0, 3, -1], [-1, -3, -1]], "nearest_image_Å": 13.2}, "run_times": ["r²SCAN relaxation in VASP, with core levels and a triplet's single point, 3 runs (168 atoms): 1,771 to 3,416 s each on 16 vCPUs (AMD EPYC, Intel Xeon).", "r²SCAN relaxation of the perfect cell in VASP, with core levels (168 atoms): 1,183 s on 16 vCPUs (AMD EPYC).", "r²SCAN single point in VASP, and its Bader charges in critic2, 4 runs (168 atoms): 760 to 2,211 s each on 16 vCPUs (AMD EPYC).", "r²SCAN single points without a core hole and with each, in VASP, from a semilocal warm-up, 4 runs (168 atoms): 1,199 to 4,838 s each on 16 vCPUs (AMD EPYC, Intel Xeon).", "HSE06 single point without a core hole, in VASP, from a semilocal warm-up, 4 runs (168 atoms): 2,766 to 3,777 s each on 16 vCPUs (AMD EPYC, Intel Xeon).", "HSE06 single point with a core hole, in VASP, from a semilocal warm-up, 9 runs (168 atoms): 2,546 to 4,028 s each on 16 vCPUs (AMD EPYC, Intel Xeon).", "PBEsol single points without a core hole and with each, in VASP, from a semilocal warm-up, 4 runs (168 atoms): 424 to 3,202 s each on 16 vCPUs (AMD EPYC, Intel Xeon).", "PBEsol single point without a core hole, in VASP, from a semilocal warm-up (168 atoms): 293 s on 16 vCPUs (AMD EPYC)."]}